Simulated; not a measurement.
{"formula": "AgAuO2", "space_group": "P2_1/c", "property": "elastic stiffness", "method": {"name": "r²SCAN, from the stresses under strains of about 1% with the atoms relaxed, at 0 K", "program": "our DFT code", "known_error": "In our tests of r²SCAN on semiconductors and insulators without moments, the bulk modulus was typically 6% from the measured one (167 crystals), and the shear modulus 4%, mostly too high (57)."}, "notes": ["The constants are the independent ones, in Voigt's notation, with x along a and y in the plane of a and b.", "The first three moduli are a polycrystal's, as Hill's means of Reuss's and Voigt's bounds, and they give the sound speeds and the Debye temperature. The hydrostatic bulk modulus is a single crystal's, in the limit of zero pressure. The minimum conductivity is Cahill's estimate of what vibrations alone would carry in the same solid fully disordered, at high temperature, and isn't the crystal's.", "An elastically stable crystal can still have unstable vibrations.", "The values leave out spin–orbit coupling.", "The remaining notes are on the crystal's structure and ground state.", "r²SCAN puts Cu's and Ag's filled d levels too high, so such a compound's gap is typically 0.8 to 1.5 eV too narrow, and can close."], "caution": "Some of these results are doubtful; see the notes after them.", "structure": {"cell": {"a": 5.663, "b": 3.852, "c": 5.478, "beta": 104.6}, "sites": [["Ag", "2a", 0, 0, 0], ["Au", "2d", 0.5, 0, 0.5], ["O", "4e", 0.3021, 0.2062, 0.7202]], "relaxed_in": "r²SCAN", "starting_structure": "a calculated one from the Materials Project"}, "values": {"bulk_modulus_GPa": 78.9, "shear_modulus_GPa": 21.1, "young_modulus_GPa": 58.0, "poisson_ratio": 0.38, "elastically_stable": true, "elastic_constants_GPa": {"C11": 115, "C12": 76.2, "C13": 64.6, "C22": 74.8, "C23": 66.4, "C33": 160, "C44": 24.9, "C55": 19.6, "C66": 42.3, "C15": 6.2, "C25": -1.9, "C35": -24.1, "C46": -9.7}, "density_g_per_cm3": 9.67, "hydrostatic_bulk_modulus_GPa": 72.9, "bulk_modulus_bounds_GPa": [72.9, 84.9], "shear_modulus_bounds_GPa": [15.3, 26.8], "universal_anisotropy_index": 4.0, "bulk_over_shear_modulus": 3.75, "young_moduli_along_x_y_z_GPa": [33.1, 19.6, 74.1], "linear_compressibilities_along_x_y_z_per_TPa": [-1.24, 13.0, 1.98], "longitudinal_sound_speed_km_per_s": 3.33, "transverse_sound_speed_km_per_s": 1.48, "mean_sound_speed_km_per_s": 1.66, "debye_temperature_K": 203, "minimum_lattice_thermal_conductivity_W_per_m_K": 0.59}, "ground_state": {"method": "r²SCAN", "program": "our DFT code", "energy_above_hull_meV_per_atom": 0, "magnetic_order": "none"}, "notes_on_the_results": {"notes": ["The crystal is so anisotropic that its polycrystal's shear modulus, and what follows from that, is only a rough guide.", "The remaining notes are on the crystal's structure and ground state.", "Only estimates put some other structures of this formula higher, so one may still be lower. They rest partly on a stored DFT result in VASP's r²SCAN, shifted by a fit to the scale of our DFT code's r²SCAN, and partly on a structure that a learned potential relaxed, and DFT didn't."]}, "run_times": {"this_property": ["Our DFT code, r²SCAN relaxation in a fixed cell for the elastic constants, 3 runs (8 atoms, 432 k-points): from 7 s (4 steps) to 13 s (3 steps) on 16 vCPUs (AMD EPYC), summing to 29 s.", "Our DFT code, r²SCAN relaxation in a fixed cell for the elastic constants, 6 runs (8 atoms, 432 k-points): from 18 s to 63 s (both of those: 4 steps) on 4 vCPUs, summing to 3.3 min.", "Together these used 21 vCPU-minutes."]}}